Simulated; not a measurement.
{"material": "amorphous Si₉₁B₉ oxynitride with 85% N", "nominal_atomic_percent": {"B": 3.79, "N": 49.16, "O": 8.68, "Si": 38.37}, "how_its_cells_were_made": "The learned potential PET-MAD-S 1.6 cooled 6 melts of about 100 atoms (starting temperature 4000 to 4300 K) at 110 to 120 K/ps, with its pressure corrected to DFT's, to 45% of their starting temperature, and then to 300 K in a few ps. VASP, in r²SCAN+rVV10 without spin, then relaxed each glass's atoms and volume at 0 K. Springs kept the hot anions from pairing. So fast a quench leaves more disorder than a real glass has, and the composition may really crystallise or unmix.", "cell": "Number 5 of 6. One cell's values scatter about the glass's.", "atoms_in_the_cell": {"B": 3, "N": 49, "O": 9, "Si": 39}, "structure": {"method": "A learned potential's quench, last relaxed in r²SCAN+rVV10 by our DFT code.", "cubic_cell_side_angstrom": 10.333, "positions_angstrom": {"B": [[9.66, 0.91, 9.06], [3.45, 0.58, 1.16], [9.05, 9.15, 10.04]], "N": [[8.78, 6.31, 7.16], [3.89, 4.15, 6.52], [4.89, 8.97, 6.07], [10.23, 4.68, 3.52], [10.0, 7.1, 4.6], [5.26, 4.02, 4.06], [1.78, 6.12, 3.24], [0.98, 3.97, 1.12], [6.82, 1.22, 1.6], [6.09, 9.42, 0.49], [10.3, 6.83, 1.59], [1.82, 5.3, 5.76], [9.78, 0.88, 5.24], [9.05, 1.43, 7.62], [1.08, 7.68, 8.7], [7.34, 5.57, 9.52], [4.08, 5.55, 2.04], [4.32, 9.32, 8.77], [0.1, 1.6, 10.31], [7.69, 3.55, 3.29], [9.39, 3.56, 5.66], [2.21, 10.22, 1.13], [3.35, 2.92, 2.5], [5.79, 8.87, 3.39], [6.04, 2.74, 6.75], [5.08, 6.76, 10.15], [7.5, 8.02, 5.41], [9.74, 8.9, 6.77], [1.48, 2.36, 6.53], [8.55, 3.36, 0.62], [2.35, 9.76, 6.84], [6.21, 1.26, 8.99], [3.9, 1.68, 5.15], [1.88, 0.86, 3.73], [5.91, 4.02, 1.21], [7.23, 0.06, 6.56], [4.14, 6.76, 4.63], [3.77, 1.75, 7.88], [3.37, 7.0, 7.34], [8.49, 0.06, 9.66], [2.39, 6.04, 10.19], [10.07, 5.44, 9.69], [4.15, 0.37, 2.43], [8.78, 7.82, 9.66], [6.59, 8.0, 8.14], [1.85, 4.64, 8.31], [9.86, 2.06, 2.83], [0.59, 0.08, 8.7], [0.41, 9.38, 3.1]], "O": [[8.52, 3.86, 8.1], [7.21, 4.95, 5.65], [3.33, 7.79, 1.85], [2.98, 8.85, 3.99], [10.25, 9.15, 0.46], [6.86, 6.24, 3.41], [4.97, 4.21, 9.07], [8.34, 8.33, 2.8], [4.01, 1.21, 0.11]], "Si": [[2.12, 9.72, 2.86], [3.69, 8.75, 7.27], [4.48, 8.51, 4.49], [5.55, 8.33, 9.55], [1.28, 4.71, 9.94], [6.78, 4.77, 4.08], [6.52, 8.83, 6.58], [9.27, 3.36, 3.86], [3.45, 5.94, 5.96], [4.75, 3.24, 7.83], [8.47, 4.67, 6.66], [10.11, 2.18, 6.35], [7.21, 2.97, 1.68], [5.74, 10.12, 2.1], [7.02, 0.49, 0.01], [0.75, 5.76, 4.53], [3.33, 6.61, 3.1], [2.07, 3.96, 6.8], [7.05, 1.5, 7.48], [0.93, 0.11, 0.06], [2.81, 1.16, 6.52], [3.69, 6.58, 0.77], [7.87, 6.92, 8.56], [4.57, 3.99, 2.39], [8.66, 4.5, 9.64], [8.93, 0.02, 6.45], [3.34, 1.63, 3.48], [9.07, 7.53, 5.96], [0.87, 9.11, 7.7], [2.22, 6.43, 8.5], [5.84, 5.14, 10.16], [10.26, 7.13, 10.17], [4.9, 3.05, 5.4], [0.2, 0.7, 3.69], [0.69, 5.34, 2.16], [4.53, 0.72, 9.0], [7.12, 7.83, 3.73], [10.09, 2.69, 1.19], [9.91, 7.91, 2.95]]}}, "density": {"method": "The volume that VASP's r²SCAN+rVV10 gave after the learned potential's quench.", "known_error": "It was 4% from the measured density (root mean square) in 45 oxide glasses and dense films.", "g_per_cm3": 2.95}, "thermal_conductivity": {"method": "Calculated by the harmonic theory of Allen and Feldman, in r²SCAN+rVV10 without spin, by our plane-wave PAW DFT code. That relaxed the cell's atoms again at its volume, to 0.003 eV/Å, and found its force constants by perturbation theory, at 500 eV and Γ. They were interpolated to 4×4×4 wavevectors, with the long-ranged forces of the Born charges. A mode's diffusivity sums its couplings to the others by the heat flux, and we gave that sum's delta function a Gaussian's standard deviation of 1.9 meV, which is four spacings of the lower half of the modes. The modes have Bose–Einstein statistics, and the structure is frozen at every temperature. Anharmonicity, the long free paths of sound waves, any electrons' heat and a film's interfaces are left out.", "known_error": "It usually reads low, and it failed its check on films. For about 55 bulk oxide glasses at room temperature, it gave a median 0.8 of the measured value, and 0.65 to 1.1 for eight in ten. About a quarter of those were measured as diffusivities, which we multiplied by our own heat capacities. For 19 oxide and nitride films the median was 0.8 too, but that range was 0.5 to 1.6, and it predicted the changes between one laboratory's films no better than assuming none. In–Zn and In–Ga–Zn oxides read 0.45 to 0.75, and no oxide of Hf or Zr could be checked. Other temperatures are nearly unchecked, and the cold values can be much lower still, as Si₃N₄'s was at 100 K.", "cautions": ["Some of these results are doubtful; see the notes after them."], "at_300_k_w_per_m_k": 1.42, "along_x_y_and_z_at_300_k_w_per_m_k": [1.35, 1.38, 1.52], "by_temperature_w_per_m_k": {"100 K": 0.499, "150 K": 0.823, "200 K": 1.08, "250 K": 1.27, "300 K": 1.42, "400 K": 1.61, "500 K": 1.73, "600 K": 1.81}, "notes_on_the_results": {"cautions": ["In this cell, halving or doubling the Gaussian changes the value at 100 K by 16%."]}}, "dielectric_response": {"method": "Perturbation theory in r²SCAN+rVV10 by our DFT code, on a shifted 2×2×2 mesh, with the ions' part from the harmonic modes at Γ. One soft mode can dominate that part in a cell.", "known_error": "These weren't themselves checked against measurements. In 356 oxide cells both constants were a median 2% above those of a method in VASP, whose static constant erred by about 25% against measured oxides. That one was 1.6 to 1.8 times too high for five of nine films with much La or Zr, and only 0.4 to 0.6 of the four highest measured constants, those of Nb₂O₅, SrTa₂O₆, LaLuO₃ and a bismuth borate.", "electronic_dielectric_constant": 3.84, "static_dielectric_constant": 7.81, "mean_born_charges_e": {"B": 2.15, "N": -2.4, "O": -2.0, "Si": 3.31}}, "run_times": ["r²SCAN+rVV10 relaxation, perturbation theory with a field and Allen–Feldman sums in our DFT code (100 atoms): 340 s on 16 vCPUs (AMD EPYC)."]}